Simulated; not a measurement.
{"formula": "Nb2Cr4Ga3C3", "space_group": "C2/c", "property": "electric field gradients and quadrupole couplings", "method": {"name": "r²SCAN", "program": "dft", "known_error": "In our tests on 74 crystals, none a known magnet or with a U, 83 quadrupole couplings lay typically 10% from the measured ones, but small ones can be far off, and in four salts with nearly degenerate d orbitals Fe's Mössbauer splittings were mostly 1.6 to 3 times too large."}, "notes": ["The gradients are for atoms at rest. Vzz is the tensor's principal value of largest size. A coupling is the size of eQVzz/h, for the isotope's tabulated quadrupole moment Q (Stone, IAEA, INDC(NDS)-0833, 2021). A site's number counts its element's sites in the structure's order.", "The gradients are those of the magnetic state, whose order, uneven filling of the orbitals or slight distortion can give a site a gradient or an asymmetry that the structure's symmetry forbids. Where it makes a site's atoms differ, the largest is given. An NQR line leaves out the hyperfine field of that order, which would split it.", "The remaining notes are on the crystal's structure and ground state.", "r²SCAN puts the magnetic metals Cr, Fe and Co too low in energy beside many of their compounds, so one that has been made can seem unstable, most of all where that element is among its competing phases.", "r²SCAN can give a metal moments that are too large, or that the real one lacks, and can choose the wrong order."], "caution": "Some of these results are doubtful; see the notes after them.", "structure": {"cell": {"a": 8.958, "b": 5.176, "c": 12.957, "beta": 103.64}, "sites": [["Nb", "8f", 0.0474, 0.0827, 0.8955], ["Cr", "8f", 0.1099, 0.4147, 0.0799], ["Cr", "8f", 0.224, 0.417, 0.4201], ["Ga", "4e", 0, 0.4982, 0.25], ["Ga", "8f", 0.2082, 0.1237, 0.25], ["C", "4c", 0.25, 0.25, 0], ["C", "8f", 0.0841, 0.2521, 0.5001]], "relaxed_in": "r²SCAN", "starting_structure": "a calculated one from the Open Quantum Materials Database"}, "values": {"sites": {"Nb": {"Vzz_1e21_V_per_m2": -1.41, "asymmetry": 0.28, "isotope": "93Nb", "quadrupole_coupling_size_MHz": 10.9, "highest_NQR_line_MHz": 1.8}, "Cr1": {"Vzz_1e21_V_per_m2": -1.38, "asymmetry": 0.48, "isotope": "53Cr", "quadrupole_coupling_size_MHz": 5.0, "highest_NQR_line_MHz": 2.59}, "Cr2": {"Vzz_1e21_V_per_m2": -1.36, "asymmetry": 0.53, "isotope": "53Cr", "quadrupole_coupling_size_MHz": 4.94, "highest_NQR_line_MHz": 2.59}, "Ga1": {"Vzz_1e21_V_per_m2": -10.9, "asymmetry": 0.39, "Vzz_axis": "at 35° to its shortest bond (to Cr)", "isotope": "69Ga", "quadrupole_coupling_size_MHz": 45.1, "highest_NQR_line_MHz": 23.1}, "Ga2": {"Vzz_1e21_V_per_m2": -10.9, "asymmetry": 0.37, "Vzz_axis": "at 36° to its shortest bond (to Cr)", "isotope": "69Ga", "quadrupole_coupling_size_MHz": 45.0, "highest_NQR_line_MHz": 23.0}, "C1": {"Vzz_1e21_V_per_m2": 0.32, "asymmetry": 0.17}, "C2": {"Vzz_1e21_V_per_m2": 0.3, "asymmetry": 0.26}}}, "ground_state": {"method": "r²SCAN", "program": "dft", "energy_above_hull_meV_per_atom": 14, "magnetic_order": "antiferromagnetic"}, "notes_on_the_results": {"notes": ["By Löwdin's projections, Ga1's p orbital along the axis of Vzz holds 0.97 electrons, and the two across it 0.69 each on average; Ga2's p orbital along the axis of Vzz holds 0.97 electrons, and the two across it 0.70 each on average. These counts move charge from anions to cations, so they compare only between sites with like neighbours, and to about 0.03 electron. In our tests such counts followed large changes of a gradient, but not always those of about 10%.", "At Nb, Cr1, Cr2, C1 and C2, a coarser mesh of k-points may change the gradient by up to a quarter, or by 0.04 × 10²¹ V/m² where it is small."]}, "run_times": {"this_property": ["r²SCAN single point with electric field gradients, 2 runs (24 atoms, spin-polarised): 3.3 min (300 k-points) and 7.6 min (720 k-points) on 16 vCPUs (AMD EPYC).", "r²SCAN single point (24 atoms, 300 k-points, spin-polarised): 3.8 min on 16 vCPUs (AMD EPYC).", "Together these used 3.9 vCPU-hours."]}}